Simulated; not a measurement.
{"reaction": "Ru(tBu-amd)2(CO)2 + H2 → RuH(tBu-amd)(CO)2 + HtBu-amd", "what": "Exchange of tBu-amd in dicarbonylbis(N,N'-di-tert-butylacetamidinato)ruthenium with H2, in the gas", "ligands": {"tBu-amd": "N,N'-di-tert-butylacetamidinato", "CO": "carbonyl"}, "about": "Each species is calculated as one uncharged molecule in vacuum, in its lowest form found, whatever its form in a real solid, liquid or vapour. Molecules are chosen to fill series, and some have never been made.", "series": ["Exchange of X in Ru(CO)2X2 with H2, in the gas"], "method": {"program": "The DFT code, in Gaussian basis sets, with all electrons and scalar relativity (X2C).", "structures": "Shapes, conformers and spins were searched with the learned potential OrbMol-v2. The lowest few of each spin were then relaxed in PBE0-D3(BJ), which also gave the harmonic vibrations. That used x2c-TZVPPall on C and H, and the energies' basis on other atoms.", "energies": "Single points on those structures, each with a search for lower electronic states, in x2c-TZVPPall (quadruple zeta from K on) with added diffuse functions, and with no counterpoise correction. Open shells are unrestricted, and so is a singlet where that lowers it. Each species has the spin that is lowest in ωB97M-V, which is the main method. ωB97M(2) is a double hybrid. Its second-order term can fail badly for a partly filled d shell, above all in the first row.", "thermal_terms": "An ideal gas at 1 bar, of rigid rotors with PBE0-D3(BJ)'s unscaled harmonic vibrations. The entropy of modes under about 100 cm⁻¹ is damped by Grimme's formula. Only one conformer counts, so entropies and free energies of floppy molecules are rough. All the methods share these terms, and the spin–orbit shift.", "charges_and_bond_orders": "Intrinsic charges and spin populations come from the DFT code's own form of intrinsic atomic orbitals, and bond orders are Wiberg–Mayer indices in similar orbitals.", "spin_orbit_coupling": "Its shift is that of self-consistent two-component PBE0, in a triple-zeta basis with spin–orbit core potentials on heavy atoms. A light degenerate radical has its first-order lowering instead, and a free F, Cl or Br atom has its hydride's shift plus that lowering (an atom's from the DFT code's built-in PBE atom)."}, "check_against_measurements": "This reaction counts as unchecked, as the check had too few cases like it. On 30 measured exchange enthalpies (nearly all the mean, per ligand, of replacing all of a centre's halides, methyls or hydrides with HF or water), ωB97M-V is off by a mean of 5 kJ/mol (11%), and passes the marks that were set beforehand.", "check_of_the_search": "Of 139 random reactions that were searched again, with 2.5 times the effort and other random starts, 0 of 263 species and 2 of 32 saddles came out over 4 kJ/mol lower. The largest fall in a barrier was 41 kJ/mol (13%). The reaction enthalpies moved by a mean of 0.1 kJ/mol (0.04%). That leaves out 1 whose repeat hadn't ended.", "products_less_reactants": {"enthalpy_at_298_K_kJ_per_mol": {"ωB97M-V": 61.6, "PBE0-D3(BJ)": 42.5, "r²SCAN-D4": 54.6, "ωB97M(2)": 75.9}, "agreement": "The 4 values agree on its sign. They span 33 kJ/mol, or 54% of ωB97M-V's.", "its_parts_kJ_per_mol": {"ωB97M-V electronic energy": 48.9, "spin–orbit shift": 0.1, "PBE0-D3(BJ) zero-point energy": 18.0, "heating to 298 K": -5.4}, "PBE0-D3(BJ)_entropy_at_298_K_J_per_mol_K": 123, "ωB97M-V_Gibbs_energy_at_1_bar_kJ_per_mol": {"298 K": 25, "500 K": 0, "700 K": -24}, "D3(BJ)_dispersion's_part_of_PBE0's_value_kJ_per_mol": 54.8}, "barrier": {"path": "One step, in the reactant's spin, in which one molecule of the co-reactant binds to the centre, and passes a hydrogen to the leaving ligand's donor atom. No other mechanism was searched, and one may be faster. Oxidative addition followed by reductive elimination, a common path on a centre with d electrons to spare, wasn't searched.", "search": "It's the lowest found in 48 tries with the learned potential OrbMol-v2, refined in PBE0-D3(BJ). Only the potential's own saddle, which lies close by, was followed downhill to both sides.", "check_against_measurements": "This kind of step is unchecked, as the check had no such case. A check on 9 measured activation energies (of β-hydride elimination from alkyls of B, Al and Ga, and of the decay of SiH4, Si2H6 and GeH4) missed its marks, as only 5 gave a saddle in PBE0. With ωB97M-V added for such saddles, 9 of the same cases give one, and ωB97M-V is off by a mean of 10 kJ/mol (6.3%), and most on Si2H6, whose saddle lies under its products. Its changes between like molecules are 83% off, and too few are clear for a verdict.", "from_the_separate_reactants_to_the_saddle_without_tunnelling": {"enthalpy_at_298_K_kJ_per_mol": {"ωB97M-V": 146.3, "PBE0-D3(BJ)": 135.7, "r²SCAN-D4": 132.1, "ωB97M(2)": 149.8}, "agreement": "The 4 values agree on its sign. They span 18 kJ/mol, or 12% of ωB97M-V's.", "its_parts_kJ_per_mol": {"ωB97M-V electronic energy": 141.6, "spin–orbit shift": 0.0, "PBE0-D3(BJ) zero-point energy": 12.5, "heating to 298 K": -7.7}, "PBE0-D3(BJ)_entropy_at_298_K_J_per_mol_K": -121, "ωB97M-V_Gibbs_energy_at_1_bar_kJ_per_mol": {"298 K": 182, "500 K": 207, "700 K": 232}, "D3(BJ)_dispersion's_part_of_PBE0's_value_kJ_per_mol": -6.1}, "saddle_in_PBE0-D3(BJ)": {"imaginary_wavenumber_cm⁻¹": 470, "breaking": [{"bond": "H–H", "length_Å": 0.799, "order": 0.77}, {"bond": "Ru–N", "length_Å": 2.723, "order": 0.05}], "forming": [{"bond": "N–H", "length_Å": 1.794, "order": 0.1}, {"bond": "Ru–H", "length_Å": 2.1, "order": 0.06}], "moving_hydrogen's_intrinsic_charge_e": 0.05, "centre's_intrinsic_charge_e": 0.8, "atoms_Å": "Ru 0.000 0.000 0.000; C -0.760 0.953 3.325; C -0.093 -0.415 3.357; C -1.154 -1.435 3.782; C 1.032 -0.355 4.395; N 0.387 -0.697 2.004; C 0.974 -1.804 1.582; C 1.674 -2.784 2.474; N 0.914 -1.883 0.259; C 1.523 -2.888 -0.611; C 1.259 -2.489 -2.058; C 0.865 -4.258 -0.409; C 3.042 -2.958 -0.428; H -1.160 1.196 4.311; H -0.044 1.718 3.030; H -1.576 0.965 2.604; H -0.764 -2.452 3.837; H -1.983 -1.434 3.074; H -1.548 -1.179 4.768; H 1.810 0.335 4.070; H 1.490 -1.323 4.586; H 0.632 0.010 5.343; H 1.882 -3.721 1.973; H 2.622 -2.354 2.803; H 1.083 -2.995 3.361; H 0.189 -2.409 -2.250; H 1.729 -1.535 -2.299; H 1.669 -3.245 -2.728; H -0.211 -4.174 -0.568; H 1.264 -4.976 -1.130; H 1.023 -4.670 0.586; H 3.479 -1.969 -0.575; H 3.335 -3.311 0.560; H 3.478 -3.637 -1.164; C 2.767 3.087 2.881; C 2.870 2.407 1.511; C 3.683 3.274 0.541; C 3.659 1.107 1.713; N 1.592 1.994 0.950; C 0.533 2.720 0.725; C 0.497 4.198 1.028; N -0.543 2.061 0.252; C -1.775 2.746 -0.190; C -1.543 3.529 -1.489; C -2.397 3.644 0.897; C -2.865 1.722 -0.494; H 2.332 4.084 2.834; H 3.761 3.184 3.324; H 2.155 2.486 3.556; H 3.237 4.253 0.364; H 3.768 2.768 -0.423; H 4.691 3.438 0.931; H 3.094 0.420 2.342; H 3.839 0.611 0.758; H 4.626 1.306 2.178; H 1.503 4.600 1.043; H -0.073 4.765 0.301; H 0.054 4.369 2.010; H -1.257 2.847 -2.291; H -0.755 4.275 -1.399; H -2.458 4.043 -1.793; H -1.910 4.607 1.013; H -2.376 3.131 1.860; H -3.440 3.843 0.646; H -3.144 1.165 0.401; H -3.755 2.247 -0.845; H -2.577 1.023 -1.276; C -1.603 -0.807 0.194; O -2.560 -1.425 0.313; C -0.281 0.202 -1.827; O -0.495 0.291 -2.947; H 1.936 0.130 -0.803; H 1.922 0.753 -0.303"}}, "repeat_with_ωB97M-V's_structures": {"reaction": {"enthalpy_at_298_K_kJ_per_mol": {"ωB97M-V": 61.1, "PBE0-D3(BJ)": 41.7, "r²SCAN-D4": 53.1, "ωB97M(2)": 73.7}, "change_from_the_first_kJ_per_mol": {"ωB97M-V electronic energy": 0.3, "zero-point energy": -1.3}}}, "rates": {"method": "Transition-state theory for this one path, with no tunnelling or recrossing, for a free precursor molecule in 100 Pa of the co-reactant. It's capped where the step or its reverse would outrun the collisions of hard spheres 5 Å across. Oxidative addition followed by reductive elimination, a common path on a centre with d electrons to spare, wasn't searched. It's the forward rate alone, in the high-pressure limit, so a small molecule at a reactor's pressure can be far slower, and a surface far faster. The rates aren't checked against measurements, and an error of 10 kJ/mol changes one 8-fold at 300 °C. The methods share their entropies, whose error can be tenfold too, and isn't in the spread.", "200 °C": {"log10_of_the_rate_per_s": {"ωB97M-V": -12.5, "PBE0-D3(BJ)": -11.3, "r²SCAN-D4": -10.9, "ωB97M(2)": -12.9}, "spread_across_methods_in_powers_of_ten": 2.0, "in_ωB97M-V": {"set_by": "the saddle", "ΔH_kJ_per_mol": 144, "log10_of_the_prefactor_of_exp(−ΔH/RT)_per_s": 3.4}}, "300 °C": {"log10_of_the_rate_per_s": {"ωB97M-V": -9.6, "PBE0-D3(BJ)": -8.7, "r²SCAN-D4": -8.3, "ωB97M(2)": -9.9}, "spread_across_methods_in_powers_of_ten": 1.6, "in_ωB97M-V": {"set_by": "the saddle", "ΔH_kJ_per_mol": 144, "log10_of_the_prefactor_of_exp(−ΔH/RT)_per_s": 3.5}}, "400 °C": {"log10_of_the_rate_per_s": {"ωB97M-V": -7.6, "PBE0-D3(BJ)": -6.8, "r²SCAN-D4": -6.5, "ωB97M(2)": -7.9}, "spread_across_methods_in_powers_of_ten": 1.4, "in_ωB97M-V": {"set_by": "the saddle", "ΔH_kJ_per_mol": 143, "log10_of_the_prefactor_of_exp(−ΔH/RT)_per_s": 3.5}}}, "species": [{"species": "Ru(tBu-amd)2(CO)2", "name": "dicarbonylbis(N,N'-di-tert-butylacetamidinato)ruthenium", "formula": "C22H42N4O2Ru", "spin": "singlet", "spins_tried": ["singlet", "triplet", "quintet"], "starts_relaxed": {"by the learned potential": 60, "by DFT, until clearly higher": 4}, "in_PBE0-D3(BJ)": {"bonds_to_the_centre": [{"ligand": "tBu-amd", "count": 2, "binds": "by 2 of its 2 possible donor atoms", "distances_Å": {"Ru–N": [2.116, 2.152]}, "sum_of_those_bonds'_orders": 0.81, "ligand's_intrinsic_charge_e": -0.33}, {"ligand": "CO", "count": 2, "distances_Å": {"Ru–C": 1.851}, "bond_order": 1.08, "relaxed_force_constant_N_per_m": 330, "ligand's_intrinsic_charge_e": -0.07}], "angles_degrees": {"C–Ru–C": [91], "C–Ru–N": [87, 91, 106, 167], "N–Ru–N": [61, 89, 104, 105, 161]}, "centre's_charge_e": {"intrinsic": 0.79, "Bader": 1.21}, "dipole_moment_D": 2.65, "highest_filled_level_eV": -5.44, "orbital_gap_eV": 5.08, "zero_point_energy_kJ_per_mol": 1629.2, "entropy_at_298_K_J_per_mol_K": 861, "strongest_harmonic_infrared_bands_[cm⁻¹,km/mol]": [[1240, 331], [1567, 511], [1579, 214], [2048, 738], [2116, 592]], "atoms_Å": "Ru 0.000 0.000 0.000; C -1.076 0.871 3.263; C -0.493 -0.535 3.309; C -1.641 -1.500 3.617; C 0.555 -0.547 4.427; N 0.079 -0.802 1.996; C 0.809 -1.843 1.632; C 1.252 -2.947 2.546; N 1.120 -1.761 0.347; C 1.762 -2.774 -0.487; C 1.983 -2.167 -1.868; C 0.863 -4.001 -0.666; C 3.141 -3.186 0.044; H -1.549 1.116 4.215; H -0.294 1.602 3.057; H -1.816 0.946 2.469; H -1.313 -2.537 3.683; H -2.394 -1.439 2.829; H -2.117 -1.240 4.566; H 1.396 0.092 4.154; H 0.941 -1.540 4.649; H 0.116 -0.155 5.347; H 1.339 -3.888 2.014; H 2.229 -2.711 2.973; H 0.553 -3.085 3.363; H 1.033 -1.942 -2.350; H 2.565 -1.246 -1.804; H 2.524 -2.871 -2.502; H -0.102 -3.701 -1.075; H 1.321 -4.711 -1.359; H 0.679 -4.526 0.271; H 3.770 -2.307 0.188; H 3.094 -3.726 0.987; H 3.630 -3.838 -0.682; C 2.920 2.529 2.263; C 2.709 1.815 0.924; C 3.415 2.555 -0.216; C 3.354 0.441 1.045; N 1.300 1.599 0.619; C 0.340 2.507 0.560; C 0.516 3.969 0.844; N -0.813 1.937 0.242; C -2.072 2.593 -0.102; C -1.958 3.358 -1.425; C -2.580 3.517 1.012; C -3.125 1.508 -0.292; H 2.609 3.571 2.253; H 3.979 2.506 2.530; H 2.362 2.015 3.047; H 3.031 3.563 -0.369; H 3.283 2.004 -1.149; H 4.486 2.634 -0.015; H 2.893 -0.127 1.853; H 3.217 -0.121 0.124; H 4.422 0.541 1.245; H 1.536 4.287 0.663; H -0.139 4.571 0.223; H 0.275 4.179 1.888; H -1.633 2.685 -2.220; H -1.245 4.181 -1.372; H -2.927 3.776 -1.708; H -1.960 4.399 1.153; H -2.628 2.980 1.959; H -3.587 3.863 0.766; H -3.209 0.883 0.598; H -4.098 1.962 -0.486; H -2.878 0.870 -1.140; C -1.421 -1.107 -0.427; O -2.292 -1.805 -0.683; C 0.255 0.432 -1.782; O 0.409 0.715 -2.881"}}, {"species": "H2", "name": "hydrogen", "formula": "H2", "smiles": "[H][H]", "spin": "singlet"}, {"species": "RuH(tBu-amd)(CO)2", "name": "dicarbonyl(N,N'-di-tert-butylacetamidinato)hydridoruthenium", "formula": "C12H22N2O2Ru", "spin": "singlet", "spins_tried": ["singlet", "triplet", "quintet"], "starts_relaxed": {"by the learned potential": 54, "by DFT, until clearly higher": 6}, "in_PBE0-D3(BJ)": {"bonds_to_the_centre": [{"ligand": "H", "count": 1, "distances_Å": {"Ru–H": 1.54}, "bond_order": 0.9, "relaxed_force_constant_N_per_m": 291, "ligand's_intrinsic_charge_e": 0.0}, {"ligand": "tBu-amd", "count": 1, "binds": "by 2 of its 2 possible donor atoms", "distances_Å": {"Ru–N": [2.129, 2.129]}, "sum_of_those_bonds'_orders": 0.74, "ligand's_intrinsic_charge_e": -0.37}, {"ligand": "CO", "count": 2, "distances_Å": {"Ru–C": 1.855}, "bond_order": 1.1, "relaxed_force_constant_N_per_m": 344, "ligand's_intrinsic_charge_e": -0.09}], "angles_degrees": {"C–Ru–C": [86], "C–Ru–H": [85], "C–Ru–N": [106, 167, 168], "H–Ru–N": [98], "N–Ru–N": [62]}, "centre's_charge_e": {"intrinsic": 0.55, "Bader": 0.91}, "dipole_moment_D": 4.27, "highest_filled_level_eV": -5.72, "orbital_gap_eV": 3.82, "zero_point_energy_kJ_per_mol": 859.0, "entropy_at_298_K_J_per_mol_K": 607, "strongest_harmonic_infrared_bands_[cm⁻¹,km/mol]": [[1238, 163], [1530, 273], [2055, 957], [2124, 796], [3134, 169]], "atoms_Å": "Ru 0.000 0.000 0.000; H -1.130 0.330 -0.993; C -1.163 2.243 2.437; C -1.821 0.888 2.673; C -3.311 1.042 2.355; C -1.601 0.534 4.147; N -1.187 -0.064 1.767; C -1.396 -1.375 1.689; C -2.235 -2.165 2.646; N -0.731 -1.888 0.659; C -0.768 -3.263 0.168; C -0.357 -4.279 1.238; C -2.141 -3.600 -0.422; C 0.250 -3.366 -0.961; H -0.085 2.182 2.595; H -1.570 2.985 3.125; H -1.346 2.589 1.420; H -3.435 1.305 1.303; H -3.753 1.835 2.962; H -3.879 0.130 2.540; H -2.119 -0.373 4.454; H -1.965 1.346 4.779; H -0.535 0.402 4.344; H -3.048 -1.567 3.045; H -2.655 -3.045 2.173; H -1.618 -2.495 3.484; H -1.069 -4.355 2.057; H -0.268 -5.271 0.789; H 0.615 -4.008 1.655; H -2.125 -4.588 -0.887; H -2.400 -2.864 -1.185; H -2.935 -3.600 0.325; H 1.245 -3.083 -0.613; H 0.295 -4.389 -1.336; H -0.025 -2.714 -1.791; C 0.486 1.776 -0.223; O 0.780 2.869 -0.398; C 1.005 -0.345 -1.521; O 1.607 -0.527 -2.478"}}, {"species": "HtBu-amd", "name": "N,N'-di-tert-butylacetamidine", "formula": "C10H22N2", "smiles": "CC(=NC(C)(C)C)NC(C)(C)C", "spin": "singlet"}], "run_times": ["search over shapes, conformers and spins, with the learned potential OrbMol-v2, 4 runs (2 to 71 atoms): 10 to 2,358 s each on 4 vCPUs (AMD EPYC).", "PBE0-D3(BJ) relaxations and vibrations, in the DFT code (71 atoms): 194 s on one H200.", "single points in four functionals, with PBE0's charges and bond orders, in the DFT code, 2 runs (71 to 73 atoms): 73 to 77 s each on one H200.", "PBE0-D3(BJ) relaxations and vibrations, in the DFT code (2 atoms): 3 s on 4 vCPUs (AMD EPYC).", "single points in four functionals, with PBE0's charges and bond orders, in the DFT code, 2 runs (2 atoms): 7 to 10 s each on 4 vCPUs (AMD EPYC).", "PBE0-D3(BJ) relaxations and vibrations, in the DFT code, 2 runs (34 to 39 atoms): 141 to 2,261 s each on 16 vCPUs (AMD EPYC).", "single points in four functionals, with PBE0's charges and bond orders, in the DFT code, 4 runs (34 to 39 atoms): 140 to 466 s each on 16 vCPUs (AMD EPYC, Intel Xeon).", "PBE0 single points without and with spin–orbit coupling, in the DFT code, 2 runs (71 to 73 atoms): 93 to 123 s each on 32 vCPUs (AMD EPYC).", "PBE0 single points without and with spin–orbit coupling, in the DFT code (2 atoms): 3 s on 4 vCPUs (AMD EPYC).", "PBE0 single points without and with spin–orbit coupling, in the DFT code (39 atoms): 44 s on 16 vCPUs (AMD EPYC).", "PBE0 single points without and with spin–orbit coupling, in the DFT code (34 atoms): 24 s on 8 vCPUs (AMD EPYC).", "search for the saddle point, with the learned potential OrbMol-v2 (73 atoms): 7,739 s on 4 vCPUs (AMD EPYC).", "PBE0-D3(BJ) saddle search and vibrations, in the DFT code (73 atoms): 66 s on one H200.", "ωB97M-V relaxation and vibrations, in the DFT code, 3 runs (34 to 71 atoms): 258 to 1,648 s each on 32 vCPUs (AMD EPYC).", "single points in four functionals, with PBE0's charges and bond orders, in the DFT code (71 atoms): 84 s on one H100.", "ωB97M-V relaxation and vibrations, in the DFT code (2 atoms): 6 s on 4 vCPUs (AMD EPYC)."]}